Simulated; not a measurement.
{"formula": "RbCrP2S7", "space_group": "C2", "property": "magnetic ground state among collinear orders", "method": {"name": "r²SCAN", "program": "dft", "known_error": "On insulators without a U in our tests, it told rightly whether a magnet has a net moment or is an antiferromagnet in 124 of 135, missed measured ordered moments by 0.4 μB on average, and gave an order to 9 of 22 that really have none. Its competing phases and elements may have used any of our builds. Put on one zero, their energies agreed within 0.13 meV per atom in nine of ten, but about one magnetic run in fifty ended in another state."}, "notes": ["The moments are spins alone, and a site's is that within a sphere whose radius is about 0.4 of its atom's shortest bond."], "caution": "Some of these results are doubtful; see the notes after them.", "values": {"magnetic_order": "antiferromagnetic", "kind_of_order_is_decided_in_this_method": true, "net_moment_μB_per_formula_unit": 0.0, "site_moments_μB": {"Cr": [2.73, -2.73]}, "list_of_orders": [{"order": "the ground state's order (spins opposed in all of the Cr–Cr pairs at 6.48 Å and none at 6.60 Å)", "energy_meV_per_magnetic_atom": -6.3}, {"order": "spins opposed in all of the Cr–Cr pairs at 6.48 Å and all at 6.60 Å", "energy_meV_per_magnetic_atom": -6.0}, {"order": "spins opposed in half of the Cr–Cr pairs at 6.48 Å and none at 6.60 Å", "energy_meV_per_magnetic_atom": -4.0}, {"order": "spins opposed in half of the Cr–Cr pairs at 6.48 Å and all at 6.60 Å", "energy_meV_per_magnetic_atom": -3.7}, {"order": "parallel spins", "energy_meV_per_magnetic_atom": 0}]}, "structure": {"cell": {"a": 8.606, "b": 9.685, "c": 6.596, "beta": 96.92}, "sites": [["Rb", "2a", 0, 0, 0], ["Cr", "2b", 0, 0.4004, 0.5], ["P", "4c", 0.2017, 0.7469, 0.5755], ["S", "2b", 0, 0.8754, 0.5], ["S", "4c", 0.1445, 0.5731, 0.717], ["S", "4c", 0.1631, 0.3714, 0.2289], ["S", "4c", 0.1797, 0.2306, 0.6698]], "relaxed_in": "r²SCAN", "starting_structure": "a calculated one from the Open Quantum Materials Database"}, "ground_state": {"method": "r²SCAN", "program": "dft", "energy_above_hull_meV_per_atom": 0}, "notes_on_the_results": {"notes": ["By their coarse meshes of k-points, the list's energies can be several meV off.", "Spins are opposed in all of the Cr–Cr pairs at 6.48 Å and in none at 6.60 Å. The spins form alternating (010) layers, 4.8 Å apart. With its spins parallel, the net moment is 3.00 μB per formula unit, which counts the spin outside the spheres too.", "This is the lowest state found from seven collinear starts. The list's distances and energies, per Cr, are from rougher runs with fewer k-points, on the structure relaxed from parallel spins. With the full k-points, and relaxed only where that promised a gain, this state lies 6.2 meV per Cr below parallel spins. Relaxing this order promised next to no gain, so its structure is the one to which the parallel start relaxed. The list leaves out further states, from +0.2 up.", "Without a U, the gap in r²SCAN of a compound with moments on an open d shell can be several times too narrow."]}}